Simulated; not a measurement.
{"formula": "Lu2Te5O13", "space_group": "P-1", "property": "refractive index and optical absorption", "method": {"name": "r²SCAN+rVV10 by independent particles, moved to HSE06's gap, without excitons, local fields, phonons or spin–orbit coupling", "program": "dft", "known_error": "In our tests on 54 crystals with direct gaps over 1.2 eV, it missed the refractive index measured below the gap by 3% on average, while Abbe numbers were about a quarter too high, and absorption near the edge was often only half the measured."}, "notes": ["Local fields would lower the index and the absorption most for light polarised perpendicular to its layers. In our tests on four layered semiconductors, that index less the one within the layers was 0.2 to 0.6 too high, so a large birefringence may be half the real one, and a small one many times too small or of the wrong sign. If p, d or f levels of Te form a band edge, spin–orbit coupling mixes them, which can brighten a weak or forbidden transition, though not one that parity forbids, and can shrink the spread between polarisations.", "r²SCAN puts lutetium's filled 4f level too high, so it may form the valence top here or mix into it, where a real crystal's doesn't.", "Coordinates of k are in the reciprocal axes of the conventional cell.", "The remaining notes are on the crystal's structure and ground state.", "The gap in r²SCAN+rVV10 is typically 20 to 30% too narrow, by our tests."], "caution": "Some of these results are doubtful; see the notes after them.", "structure": {"cell": {"a": 6.829, "b": 8.556, "c": 10.418, "alpha": 88.34, "beta": 86.54, "gamma": 74.73}, "sites": [["Lu", "2i", 0.0001, 0.2603, 0.2614], ["Lu", "2i", 0.449, 0.47, 0.3193], ["Te", "2i", 0.1277, 0.3493, 0.6038], ["Te", "2i", 0.1579, 0.8042, 0.1354], ["Te", "2i", 0.2717, 0.3964, 0.9809], ["Te", "2i", 0.2913, 0.8802, 0.4706], ["Te", "2i", 0.4371, 0.9054, 0.8025], ["O", "2i", 0.0403, 0.3517, 0.0648], ["O", "2i", 0.0569, 0.821, 0.5363], ["O", "2i", 0.0631, 0.2694, 0.78], ["O", "2i", 0.0636, 0.0168, 0.193], ["O", "2i", 0.1286, 0.4931, 0.3989], ["O", "2i", 0.2325, 0.5012, 0.6837], ["O", "2i", 0.3135, 0.7354, 0.7905], ["O", "2i", 0.3266, 0.2255, 0.2788], ["O", "2i", 0.3375, 0.7374, 0.2685], ["O", "2i", 0.3362, 0.5129, 0.1156], ["O", "2i", 0.3446, 0.985, 0.6226], ["O", "2i", 0.4577, 0.1916, 0.0177], ["O", "2i", 0.4683, 0.6716, 0.4986]], "relaxed_in": "r²SCAN+rVV10", "starting_structure": "a measured one from the Crystallography Open Database"}, "values": {"refractive_index_at_long_wavelengths": 2.1, "electronic_permittivity": 4.42, "refractive_index_at_589_nm": 2.16, "refractive_index_at_589_nm_by_polarisation": {"at 41° from c": 2.13, "at 22° from b": 2.16, "at 37° from a": 2.2}, "birefringence_at_long_wavelengths": 0.056, "birefringence_at_589_nm": 0.064, "abbe_number": 25, "onset_of_direct_absorption_at_1_per_μm_eV": 4.32, "onset_above_band_gap_eV": 0.16, "onset_of_direct_absorption_at_10_per_μm_eV": 4.5, "direct_absorption_at_589_nm_per_μm": 0, "efficiency_of_an_ideal_solar_cell_0.5_μm_thick_by_direct_absorption_percent": 0.0}, "ground_state": {"method": "r²SCAN+rVV10", "program": "dft", "energy_above_hull_meV_per_atom": 1, "magnetic_order": "none"}, "notes_on_the_results": {"notes": ["Every transition is moved up by 0.81 eV, which makes the least direct gap 4.31 eV, as in HSE06. The band gap in HSE06 is 4.16 eV, and without phonons nothing is absorbed between the two.", "The transition across r²SCAN+rVV10's least direct gap, at a point near k = (0.48, 0.07, −0.07), is weak: its Kane energy 2|p|²/m is 0.36 eV, as a mean over polarisations. The first transition at that point whose mean Kane energy is 1 eV or more lies 0.93 eV higher.", "Some polarisation reaches 1 per μm at 4.31 eV, and at 4.49 eV all of them do, a spread of 0.19 eV. The first polarisation lies at 34° from c and the last at 27° from b, 86° apart.", "Up to 11 eV, the mean ε₂, smoothed by 0.1 eV, has a peak of 5.6 at 6.6 eV.", "Spin–orbit coupling, which is left out, narrows the least direct gap by 0.06 eV, and may move the onsets by as much.", "The onsets share the error of HSE06's gap. In our tests on crystals other than halides to which it gave 4 to 6 eV, HSE06 missed 14 measured band gaps by 0.4 eV on average, nearly always too narrow, and 28 edges of absorption by as much, either way."]}, "run_times": {"this_property": ["HSE06 single point with band energies (40 atoms, 12 k-points, bands at 9 k-points): 77 s on 16 vCPUs (AMD EPYC).", "r²SCAN+rVV10 single point with independent-particle optics (40 atoms, 32 k-points, 16-point k-mesh for the optics, 351 bands, k·p interpolation between the k-points): 96 s on 16 vCPUs (AMD EPYC).", "r²SCAN+rVV10 single point with independent-particle optics (40 atoms, 32 k-points, 1 k-point for the optics, 84 empty bands): 57 s on 16 vCPUs (AMD EPYC).", "Together these used 61 vCPU-minutes."]}}